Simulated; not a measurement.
{"formula": "Ge(SeO3)2", "space_group": "Pa-3", "property": "band gap under pressure", "method": {"name": "r²SCAN, from cells of slightly less and more volume with the shape and atoms relaxed, at 0 K", "program": "dft", "known_error": "In our tests of r²SCAN on nine mostly stiff crystals without moments, the gap's dE/d ln V was on average 1.0 eV from the measured one and its dE/dP 7 meV per GPa, though a soft crystal's error per GPa can be many times that."}, "notes": ["The remaining notes are on the crystal's structure and ground state.", "The gap in r²SCAN is typically 20 to 30% too narrow, by our tests."], "caution": "The crystal's structure or ground state is in some doubt; see the notes after the results.", "values": {"gap_slope_with_pressure_meV_per_GPa": 116, "gap_slope_with_log_volume_eV": -7.31, "least_direct_gap_slope_with_log_volume_eV": -6.79, "hydrostatic_bulk_modulus_GPa": 62.9}, "structure": {"cell": {"a": 7.799}, "sites": [["Ge", "4a", 0, 0, 0], ["Se", "8c", 0.3297, 0.3297, 0.3297], ["O", "24d", 0.0279, 0.7384, 0.4699]], "relaxed_in": "r²SCAN", "starting_structure": "a calculated one from the Materials Project"}, "ground_state": {"method": "r²SCAN", "program": "dft", "energy_above_hull_meV_per_atom": 5, "band_gap_eV": 3.97, "magnetic_order": "none"}, "notes_on_the_results": {"notes": ["With 2% less and more volume (steps of 0.02 in ln V), and the shape and atoms relaxed, the pressure changes by +1.33 and −1.19 GPa, which is a bulk modulus of 62.9 GPa.", "The r²SCAN gap changes by +147 meV when squeezed and by −145 meV when stretched, so dE/d ln V is −7.31 eV and dE/dP is 116.1 meV per GPa.", "The least direct gap changes by +137 meV when squeezed and by −135 meV when stretched, so its dE/d ln V is −6.79 eV and its dE/dP is 107.9 meV per GPa.", "The remaining notes are on the crystal's structure and ground state.", "The crystal lies 5 meV per atom above another structure of this formula, one from the Materials Project in space group P2_1/c."]}, "run_times": {"this_property": ["r²SCAN relaxation in a fixed cell, 3 runs (36 atoms, 5×5×5 k-mesh): from 14 s (1 step) to 28 s (5 steps) on 16 vCPUs (AMD EPYC), summing to 70 s.", "r²SCAN single point with band energies, 3 runs (36 atoms, 3×3×3 k-mesh, bands at 20 k-points): 8 to 12 s each on 16 vCPUs (AMD EPYC), summing to 30 s.", "Together these used 27 vCPU-minutes."]}}